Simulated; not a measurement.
{"formula": "SrCaAg2Cl6", "space_group": "R3", "property": "electric field gradients and quadrupole couplings", "method": {"name": "r²SCAN+rVV10", "program": "dft", "known_error": "In our tests on 74 crystals, 83 quadrupole couplings of various elements lay typically 10% from the measured ones, and within 25% four times in five, though small ones can be far off."}, "notes": ["The gradients are for atoms at rest. Vzz is the tensor's principal value of largest size. A coupling is the size of eQVzz/h, for the isotope's tabulated quadrupole moment Q (Stone, IAEA, INDC(NDS)-0833, 2021). A site's number counts its element's sites in the structure's order.", "The remaining notes are on the crystal's structure and ground state.", "r²SCAN+rVV10 puts Cu's and Ag's filled d levels too high, so such a compound's gap is typically 1 to 2 eV too narrow, and can close."], "caution": "Some of these results are doubtful; see the notes after them.", "structure": {"cell": {"a": 6.932, "c": 18.966}, "sites": [["Ag", "3a", 0, 0, 0], ["Ag", "3a", 0, 0, 0.4943], ["Sr", "3a", 0, 0, 0.1947], ["Ca", "3a", 0, 0, 0.6906], ["Cl", "9b", 0.0213, 0.3125, 0.5971], ["Cl", "9b", 0.0146, 0.6657, 0.7611]], "relaxed_in": "r²SCAN+rVV10", "starting_structure": "a calculated one from the Alexandria database"}, "values": {"sites": {"Ag1": {"Vzz_1e21_V_per_m2": 1.51, "asymmetry": 0.0}, "Ag2": {"Vzz_1e21_V_per_m2": 0.8, "asymmetry": 0.0}, "Sr": {"Vzz_1e21_V_per_m2": 1.07, "asymmetry": 0.0, "isotope": "87Sr", "quadrupole_coupling_size_MHz": 7.87, "highest_NQR_line_MHz": 1.31}, "Ca": {"Vzz_1e21_V_per_m2": 0.139, "asymmetry": 0.0, "isotope": "43Ca", "quadrupole_coupling_size_MHz": 0.138, "highest_NQR_line_MHz": 0.029}, "Cl1": {"Vzz_1e21_V_per_m2": 3.95, "asymmetry": 0.89, "Vzz_axis": "at 12° to its shortest bond (to Ag)", "isotope": "35Cl", "quadrupole_coupling_size_MHz": 7.8, "highest_NQR_line_MHz": 4.38}, "Cl2": {"Vzz_1e21_V_per_m2": -4.32, "asymmetry": 0.87, "Vzz_axis": "at 80° to its shortest bond (to Ag)", "isotope": "35Cl", "quadrupole_coupling_size_MHz": 8.52, "highest_NQR_line_MHz": 4.78}}}, "ground_state": {"method": "r²SCAN+rVV10", "program": "dft", "energy_above_hull_meV_per_atom": 46, "magnetic_order": "none"}, "notes_on_the_results": {"notes": ["By Löwdin's projections, Cl1's p orbital along the axis of Vzz holds 1.83 electrons, and the two across it 1.86 each on average; Cl2's p orbital along the axis of Vzz holds 1.89 electrons, and the two across it 1.83 each on average. These counts move charge from anions to cations, so they compare only between sites with like neighbours, and to about 0.03 electron. In our tests an imbalance of under 0.2 electron followed the gradient poorly.", "Where the asymmetry is near 1, Vzz's sign and axis say little."]}, "run_times": {"this_property": ["r²SCAN+rVV10 single point with electric field gradients (10 atoms, 162 k-points): 39 s on 4 vCPUs (Intel Xeon).", "r²SCAN+rVV10 single point (10 atoms, 162 k-points): 56 s on 4 vCPUs (Intel Xeon).", "Together these used 6.3 vCPU-minutes."]}}